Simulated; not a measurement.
{"formula": "PrCo2Ge2", "space_group": "I4/mmm", "property": "magnetic moments under pressure", "method": {"name": "r²SCAN, from cells of slightly less and more volume with the shape and atoms relaxed, at 0 K", "program": "our DFT code", "known_error": "In our tests of r²SCAN on three strongly magnetic metals, the net moment's fall with pressure was within 12% of the measured one in two of them, but three times too small in YFe₂, and in 29 crystals whose d ln m/d ln V was 1 or more, another meta-GGA found no magnetic order in half, and typically differed by a factor of two in the rest; none of those tests used our PAW files with 4f in the core."}, "notes": ["The remaining notes are on the crystal's structure and ground state.", "Pr is calculated as trivalent, with its 4f electrons held in the core, so their moment and levels are left out. Its PAW file is pslibrary's, regenerated with an added f projector that was set by agreement with VASP.", "r²SCAN can give a metal moments that are too large, or that the real one lacks, and can choose the wrong order."], "caution": "The crystal's structure or ground state is in some doubt; see the notes after the results.", "structure": {"cell": {"a": 4.106, "c": 10.023}, "sites": [["Pr", "2a", 0, 0, 0], ["Co", "4d", 0, 0.5, 0.25], ["Ge", "4e", 0, 0, 0.3644]], "relaxed_in": "r²SCAN", "starting_structure": "a calculated one from the Materials Project"}, "values": {"log_moment_slope_with_log_volume": 2.35, "hydrostatic_bulk_modulus_GPa": 110}, "ground_state": {"method": "r²SCAN", "program": "our DFT code", "energy_above_hull_meV_per_atom": 0, "magnetic_order_without_4f_moments": "antiferromagnetic"}, "notes_on_the_results": {"notes": ["With 2% less and more volume (steps of 0.02 in ln V), and the shape and atoms relaxed, in the same magnetic order, the pressure changes by +2.31 and −2.10 GPa, which is a bulk modulus of 110 GPa. Each 1% of volume changes a by 0.32% and c by 0.37%.", "The integral of the spin density's size, which is 0.53 μB per atom, changes by −4.82% when squeezed and by +4.60% when stretched, so d ln m/d ln V is 2.35.", "The remaining notes are on the crystal's structure and ground state.", "In its magnetic order, a distortion strains the crystal by up to 1.2%, which is averaged out in the structure that is given."]}, "run_times": {"this_property": ["Our DFT code, r²SCAN relaxation in a fixed cell, 6 runs (10 atoms, 560 k-points, spin-polarised): from 26 s (1 step) to 2.5 min (3 steps) on 16 vCPUs (AMD EPYC), summing to 5.3 min."]}}